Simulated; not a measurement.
{"formula": "Ca3Ag2", "space_group": "Immm", "property": "optical response and colour of a metal", "method": {"name": "r²SCAN", "program": "dft", "known_error": "In our tests on 21 metals, its reflectance near 633 nm missed the measured one by 4 percentage points in the median, but by 19 to 28 in copper, TiN and AuAl₂, and in an earlier test by 38 in VN."}, "notes": ["The spectrum is that of independent particles, without local fields or spin–orbit coupling. The free electrons' damping isn't calculated, but taken as 0.1 eV. The transitions between bands are smeared by 0.1 eV, and their lifetimes, which would smooth peaks and dips, are left out.", "A reflectance is a flat surface's at normal incidence, and the colour is that of its mirror reflection in daylight. They and ε are means over polarisations. The film is free-standing and has that mean ε, and the sunlight is AM1.5G. The sphere is far smaller than the wavelength, and a value for a range is a mean over photon energy.", "r²SCAN puts the filled d bands of Ag too high, so any transitions from them begin too low, in a true metal by some tenths of an eV.", "The lowest plasmon is taken as the first energy at which ε₁ rises through zero with an ε₂ under 2, or under 5 if that zero is sharp. The strongest peak of energy loss can lie far higher."], "structure": {"cell": {"a": 4.614, "b": 6.803, "c": 9.298}, "sites": [["Ca", "2a", 0, 0, 0], ["Ca", "4j", 0.5, 0, 0.3001], ["Ag", "4h", 0, 0.2029, 0.5]], "relaxed_in": "r²SCAN", "starting_structure": "a calculated one from the Alexandria database"}, "values": {"unscreened_plasma_energy_of_free_electrons_eV": 4.76, "least_unscreened_plasma_energy_over_polarisations_eV": 3.45, "polarisation_of_plasmon_and_onset": "along b", "lowest_plasmon_eV": 4.06, "interband_onset_eV": null, "width_of_clear_window_above_plasmon_eV": 0.0, "reflectance_percent": {"450 nm": 66, "550 nm": 73, "633 nm": 77, "650 nm": 78}, "permittivity_at_633_nm": {"ε1": -12, "ε2": 6.3}, "interband_ε2": {"0.5 eV": 43, "0.75 eV": 31, "1 eV": 24, "1.25 eV": 19, "1.5 eV": 15, "2 eV": 5.6, "3 eV": 2.2, "5 eV": 3.1}, "plasmonic_quality_−ε1/ε2_at_633_nm": 1.8, "colour_CIELAB": {"L*": 89, "a*": 1, "b*": 6, "C*": 6}, "sunlight_absorbed_by_an_opaque_piece_percent": 25, "daylight_through_a_10_nm_film_percent": 53, "width_of_hyperbolic_range_eV": 0.0, "absorption_of_a_small_sphere_in_water_um2_per_um3": {"400 to 700 nm": 56, "700 to 1350 nm": 4.8}, "mean_interband_ε2_from_800_to_2500_nm": 25}, "ground_state": {"method": "r²SCAN", "program": "dft", "energy_above_hull_meV_per_atom": 46, "magnetic_order": "none"}, "notes_on_the_results": {"notes": ["The free electrons' plasma energy is 4.76 eV (5.2 along a, 5.4 along b and 3.4 along c). The plasmon is given for light polarised along b, where the crystal conducts best. With the transitions between bands, the lowest plasmon lies at 4.06 eV, where that polarisation's ε₁ rises through zero and ε₂, with the free electrons' part, is 1.3. By axis, the lowest plasmons are: 3.77 eV along a, 4.06 eV along b and 4.27 eV (a zero at 0.70 eV is too damped) along c.", "Up to 8 eV, the mean ε₂ of the transitions between bands has a local peak of 3.6 at 6.0 eV. For light polarised along b, the ε₂ of the transitions between bands is already over 1 at 0.3 eV, the lowest energy that is looked at, so no onset is given. It is over 1 at the plasmon, so no clear window, in which it would stay under 1, opens there.", "At 633 nm, depending on the polarisation, it reflects 75% along a, 80% along b and 77% along c, a contrast of 5 points.", "Between 0.5 and 5 eV, a small sphere of it in water absorbs with its most prominent peak at 3.18 eV, where its cross-section for each volume is 159 μm² per μm³ and ε is −3.2 + 1.7i for the polarisation that absorbs most. The sphere's plasmon needs ε₁ near −3.5 and a small ε₂.", "From 5.33 eV to 6.14 eV, ε₁ is negative for one polarisation and positive for another, and that is the widest of several such stretches. But to count as hyperbolic it has to be larger in size than ε₂ in both, and no such range is 0.05 eV wide. Within that stretch it comes nearest at 5.84 eV, where ε is 0.89 + 3.8i along a, −0.55 + 3.0i along b and 0.88 + 3.6i along c.", "The remaining notes are on the crystal's structure and ground state.", "Another structure of this formula, one built by analogy in space group R-3, lies 46 meV per atom below the crystal."]}, "run_times": {"this_property": ["r²SCAN single point with independent-particle optics (5 atoms, 576 k-points, 288-point k-mesh for the optics, 92 bands, k·p interpolation between the k-points): 1.9 min on 4 vCPUs (Intel Xeon)."]}}